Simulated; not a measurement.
{"formula": "Mg2Pd2Au", "space_group": "C2/m", "property": "Bader charges", "method": {"name": "r²SCAN, with Bader's analysis of the density", "program": "our DFT code", "known_error": "In our tests on over 100 crystals, our DFT code's and VASP's mean charges of an element differed by 0.01 e in the median, and by about 0.3 e at most, in perchlorates, where our DFT code's match a calculation with all the electrons."}, "notes": ["A Bader charge is not an oxidation state: in a salt it's usually smaller, and in an alloy it also counts how the atoms share the space.", "Our own script averages the atoms' charges, and gives any maximum of the density on a bond between two like atoms of a non-metal or metalloid to those atoms.", "Electrons between the atoms, as in an electride, count as an atom's unless the density has a maximum there.", "The values leave out spin–orbit coupling."], "structure": {"cell": {"a": 8.867, "b": 4, "c": 6.263, "beta": 132.99}, "sites": [["Mg", "4i", 0.4175, 0, 0.2111], ["Pd", "4i", 0.2005, 0, 0.6126], ["Au", "2a", 0, 0, 0]], "relaxed_in": "r²SCAN", "starting_structure": "a calculated one from the Alexandria database"}, "values": {"mean_charges_e": {"Mg": 1.59, "Pd": -1.02, "Au": -1.15}, "mean_basin_volumes_Å3": {"Mg": 5.7, "Pd": 22.5, "Au": 24.8}}, "ground_state": {"method": "r²SCAN", "program": "our DFT code", "energy_above_hull_meV_per_atom": 81, "magnetic_order": "none"}, "run_times": {"this_property": ["Our DFT code, r²SCAN single point with Bader charges (5 atoms, 1,215 k-points): 19 s on 4 vCPUs (AMD EPYC)."]}}